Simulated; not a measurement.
{"formula": "NiAuF", "space_group": "Cmc2_1", "property": "surface energy and work function", "of": {"face": "(0 1 0)", "terminations": ["half a plane of Ni, with F at 1.00 Å beneath it as cut", "half a plane of Ni, with Au at 1.58 Å beneath it as cut"]}, "method": {"name": "r²SCAN on a slab", "program": "dft", "known_error": "In our r²SCAN tests on four faces of Fe and Ni, work functions were 0.25 to 1.0 eV too low, and Fe's mean surface energy matched measurement; other magnets' are untested."}, "notes": ["The slab was started in the crystal's magnetic order, and no other was tried at the face.", "The surface stress is rough: in our test on one face of a metal, it went from 0.8 to 1.9 N/m with the mesh and the thickness.", "The moments are sizes, for each element's outermost atoms, however deep those lie. Each is within a sphere whose radius is about 0.4 of its atom's shortest bond, so a change in that bond at the face changes the value by that alone.", "The cut leaves half of one plane on each side, and a face that ends in a whole plane can have very different values.", "The cut breaks 13.7 Ni–Au (2.63 to 2.75 Å) and 10.3 Ni–F (2.02 to 2.05 Å) bonds per nm², for the two new faces together.", "The slab's two sides differ, so its energy and stress are their means, and any pair of numbers is in the order of the terminations.", "The slab is bare and stoichiometric. A learned potential (PET-OMat) chose its cut and starting positions, from which r²SCAN relaxed it, with its middle held. A reconstruction may have been missed, and no other thickness was tried.", "The values leave out spin–orbit coupling.", "The remaining notes are on the crystal's structure and ground state.", "Without a U, r²SCAN can turn an insulating oxide or halide with moments into a metal.", "r²SCAN can give a metal moments that are too large, or that the real one lacks, and can choose the wrong order."], "caution": "Some of these results are doubtful; see the notes after them.", "structure": {"cell": {"a": 2.806, "b": 12.073, "c": 5.212}, "sites": [["Ni", "4a", 0, 0.1529, 0], ["Au", "4a", 0, 0.4777, 0.2005], ["F", "4a", 0, 0.2644, 0.7041]], "relaxed_in": "r²SCAN", "starting_structure": "a calculated one from the Alexandria database", "slab": {"atoms": 24, "thickness_A": 12.1, "surface_cell": {"a": 2.81, "b": 10.42, "gamma": 90.0}}}, "values": {"mean_surface_energy_J_per_m2": 1.2, "work_function_eV": [6.46, 4.36], "mean_tensile_surface_stress_averaged_over_directions_N_per_m": -0.8, "outer_atoms_move_out_from_slab_middle_A": [{"Ni": -1.26}, {"Ni": -0.16}], "moment_within_spheres_of_topmost_atoms_μB": [{"Ni": 1.25}, {"Ni": 1.0}], "their_moment_within_spheres_in_the_crystal_μB": [{"Ni": 1.39}, {"Ni": 1.39}]}, "ground_state": {"method": "r²SCAN", "program": "dft", "energy_above_hull_meV_per_atom": 277, "magnetic_order": "antiferromagnetic"}, "notes_on_the_results": {"notes": ["Relaxing moves Ni atoms by up to 1.3 Å, so the values are of a face that has rearranged, and may no longer end as it was cut."]}, "run_times": {"this_property": ["The learned potential PET-OMat, first guess at the structure, which DFT may not use (6 atoms): 8 s on 4 vCPUs (AMD EPYC).", "The learned potential PET-OMat, screening and relaxations of candidate slabs, 3 runs (at most 96 atoms): from 34 s (1 face) to 4.1 min (13 faces) on 16 vCPUs, summing to 6.0 min.", "r²SCAN relaxation in a fixed cell, 4 runs (spin-polarised, cell with vacuum): from 54 s (18 atoms, 65 k-points, 6 steps) to 7.8 min (48 atoms, 21 k-points, 8 steps) on 16 vCPUs (AMD EPYC), summing to 14 min.", "r²SCAN single point, 8 runs (spin-polarised): from 64 s (6 atoms, 2,380 k-points) to 10 min (48 atoms, 50 k-points, cell with vacuum) on 16 vCPUs, summing to 25 min.", "Together these used 12 vCPU-hours.", "These runs were for 4 cuts of its faces together."]}}